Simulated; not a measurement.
{"material": "amorphous ZrSiO₄", "defect": "P in place of Si", "method": "These results are calculated by density functional theory, in the hybrid HSE06 unless a key names another functional. The film is modelled by 6 periodic cells, with no surface, which were chosen from 8 for a low energy, a wide gap and few dangling bonds. First the learned potential PET-MAD-S 1.6 quenched them from the melt at about 70 K/ps, with springs to keep hot anions from pairing. r²SCAN then aged each by keeping whichever of over 100 local disturbances lowered it, and r²SCAN+rVV10 relaxed it to zero stress. Plain r²SCAN then relaxed its atoms once more. Each site is a random Si atom of a cell. The film only relaxes about the defect, and isn't melted or annealed with it, so an impurity that was there during growth may be bonded otherwise. Our plane-wave PAW DFT code relaxed each charge at fixed volume and spin, first in r²SCAN (500 eV) from distorted starts and from the neighbouring charges' structures, and then in HSE06 (450 eV) from the best of those, at Γ. Spin–orbit coupling and zero-point motion are left out. Charged cells have Kumagai and Oba's correction, and vertical levels that of Gake et al., both in our own code, with the film's dielectric constants from perturbation theory in r²SCAN, at Γ in one to three of its cells.", "known_error": "In our tests, mostly on vacancies, H and main-group guests in oxides and nitrides, a site's thermodynamic level in HSE06 moved by 0.05 eV in VASP at the same structures (root mean square), by 0.2 in a cell four times as large, and by 0.2 with 60% more starts, which moved a mean of six sites by 0.1. Most hardly moved, and a few by 1 eV or more. Those starts moved HSE06's vertical levels by 0.4 eV, and formation energies in both HSE06 and r²SCAN by 0.2, apart from two sites in Si₃N₄. Where we compared them, HSE06's gaps of such cells lay from about 1.5 eV under measured ones (SiO₂ and AlN) to about 1 over (Nb₂O₅), so whether a level near an edge is in a real film's gap isn't settled.", "check_against_measurements": "In HSE06, eleven vertical levels in amorphous oxides were 0.9 eV from measured absorption, photoemission and detrapping energies (root mean square), which misses our bar of 0.6, though an absorption also has the attraction that these leave out. The error in a change was 1.2 eV, against 2.1 for predicting none. HSE06's thermodynamic levels in two silicate glasses failed against redox potentials in melts: under 80% of pairs were in order, and changes were worse than predicting none. A melt compensates each charge and these cells don't, and the errors follow the defect's charge, by about 1 eV for each unit.", "definitions": "A level is the Fermi level at which two relaxed charges are equal in energy, whatever barrier lies between them. A vertical level keeps the atoms of its first charge, and has no attraction between electron and hole. Each method's edges are its own highest filled and lowest empty levels of the same cell with nothing added. They can be tail states, and they and the film's own traps can lie on the miscoordinated atoms that a fast quench leaves. U is the level at which a charge gains an electron less that at which it loses one. It is given only at sites where every carrier is on or beside the defect, and the spin on the P changes in both steps with no bond between anions made or broken, so its mean needn't be the difference of the mean levels. A carrier counts as spread if under about half of it lies in a sphere of 15 atoms' volume. So small a cell can't hold a shallow, hydrogen-like state. A state with no unpaired electron is spin-restricted. Each method has its own state of each charge, which is the lowest that it found, except that one with a spread carrier has to be 0.7 eV lower to count, and one with a carrier trapped elsewhere 0.5 eV. Charges that weren't tried can be lower, as the film itself can trap further carriers. A bond is any contact within 0.45 Å of the covalent radii's sum that no third atom bridges at over 80°. Formation energies have the Fermi level at the method's own valence edge, and exchange atoms with black P and Si. They leave out what the glass itself gained, where undoing the defect shows a gain. If the P held all the change, its formal valence would be the charge plus 4. An atom's spin or share is that in its Voronoi cell.", "charges_tried": ["+1", "0", "−1"], "site": "6 of 6", "place_angstrom": [7.65, 9.83, 8.53], "bonds_of_the_Si_that_was_there_in_r2scan": "O at 1.58, O at 1.64, O at 1.64, O at 1.70 Å", "the_host_cells_atoms_by_number_of_bonds_in_r2scan": {"O": {"2": 35, "3": 34, "4": 3}, "Si": {"4": 18}, "Zr": {"5": 2, "6": 10, "7": 6}}, "structure_before_relaxing_made_from_the_r2scan_host": {"lattice_angstrom": [[11.493, 0.127, -0.229], [0.129, 11.53, 0.532], [-0.223, 0.533, 11.874]], "positions_angstrom": {"O1": [0.69, 11.19, 5.48], "O2": [3.76, 3.92, 1.26], "O3": [10.2, 10.14, 3.83], "O4": [6.95, 8.45, 7.84], "O5": [6.27, 6.02, 8.61], "O6": [3.19, 11.39, 8.85], "O7": [3.93, 5.15, 7.48], "O8": [8.71, 8.94, 1.39], "O9": [8.44, 11.08, 5.5], "O10": [2.68, 10.1, 6.4], "O11": [10.08, 3.16, 7.82], "O12": [5.23, 7.72, 4.8], "O13": [10.98, 7.57, 9.25], "O14": [10.46, 5.07, 10.06], "O15": [11.54, 8.64, 5.4], "O16": [4.95, 1.86, 7.53], "O17": [3.82, 9.1, 10.24], "O18": [7.54, 11.36, 7.92], "O19": [10.24, 3.72, 0.63], "O20": [3.02, 7.05, 5.9], "O21": [3.48, 1.28, 5.2], "O22": [6.88, 4.84, 4.14], "O23": [6.75, 7.47, 2.42], "O24": [1.28, 9.05, 11.17], "O25": [6.57, 9.98, 9.75], "O26": [8.97, 4.36, 5.8], "O27": [11.13, 8.78, 13.45], "O28": [5.29, 3.03, 3.14], "O29": [2.55, 6.64, 0.9], "O30": [4.29, 5.33, 4.16], "O31": [8.18, 4.93, 10.75], "O32": [4.55, 6.66, 10.72], "O33": [1.39, 9.73, 3.57], "O34": [9.21, 3.63, 3.26], "O35": [4.28, 10.37, 4.34], "O36": [6.21, 10.03, 1.52], "O37": [0.1, 1.9, 9.8], "O38": [2.37, 0.59, 2.05], "O39": [9.17, 9.41, 8.63], "O40": [11.55, 9.71, 7.76], "O41": [2.96, 7.49, 3.36], "O42": [4.43, 7.83, 7.79], "O43": [8.82, 8.46, 5.57], "O44": [0.95, 11.07, 9.72], "O45": [5.23, 10.45, 7.42], "O46": [7.61, 9.39, 3.67], "O47": [5.19, 3.4, 5.66], "O48": [7.07, 6.38, 6.16], "O49": [8.57, 1.82, 6.14], "O50": [11.35, 6.31, 6.96], "O51": [7.18, 7.32, 10.57], "O52": [2.22, 6.84, 8.62], "O53": [2.78, 11.99, 0.08], "O54": [0.15, 0.36, 0.32], "O55": [9.56, 6.41, 0.81], "O56": [5.38, 3.83, 9.91], "O57": [4.55, 0.02, 10.54], "O58": [10.07, 11.45, 10.59], "O59": [1.4, 2.62, 0.62], "O60": [7.43, 3.57, 7.74], "O61": [6.29, 3.94, 0.83], "O62": [5.07, 1.53, 1.05], "O63": [3.18, 9.65, 1.08], "O64": [9.4, 2.46, 10.74], "O65": [1.08, 3.78, 8.33], "O66": [8.83, 6.71, 8.18], "O67": [0.55, 1.43, 7.18], "O68": [9.76, 8.74, 11.14], "O69": [8.99, 6.11, 3.79], "O70": [1.56, 5.66, 10.85], "O71": [0.67, 4.98, 2.42], "O72": [6.17, 1.0, 5.34], "Si73": [4.84, 1.78, 5.86], "Si74": [0.12, 2.5, 8.3], "Si75": [5.39, 4.18, 4.24], "Si76": [7.24, 8.97, 2.07], "Si77": [8.52, 4.61, 4.3], "Si78": [9.54, 4.05, 10.99], "Si79": [10.55, 1.3, 10.58], "Si80": [5.1, 3.08, 1.51], "Si81": [3.36, 6.64, 7.47], "Si82": [7.32, 6.81, 7.65], "Si83": [8.76, 3.23, 6.93], "Si84": [0.22, 9.81, 4.7], "Si85": [9.93, 8.02, 0.87], "Si86": [7.61, 0.58, 5.95], "Si87": [3.86, 6.85, 4.49], "Si88": [8.87, 9.81, 4.64], "Si89": [1.6, 1.04, 0.66], "Zr90": [2.65, 11.39, 4.5], "Zr91": [10.99, 9.79, 9.79], "Zr92": [1.9, 8.35, 1.93], "Zr93": [1.38, 11.11, 7.67], "Zr94": [9.2, 6.89, 10.25], "Zr95": [5.49, 4.02, 8.0], "Zr96": [1.93, 4.5, 0.93], "Zr97": [0.52, 5.55, 8.96], "Zr98": [2.58, 10.75, 10.82], "Zr99": [4.62, 11.22, 1.19], "Zr100": [10.51, 8.03, 7.04], "Zr101": [10.24, 4.96, 2.11], "Zr102": [5.49, 8.12, 9.6], "Zr103": [6.39, 4.79, -0.94], "Zr104": [2.58, 7.43, 10.82], "Zr105": [4.42, 9.31, 6.1], "Zr106": [7.33, 7.28, 4.37], "Zr107": [5.13, 11.56, 9.09], "P108": [7.65, 9.83, 8.53]}}, "gap_in_hse06_ev": 5.68, "gap_in_r2scan_ev": 4.44, "levels": [{"charges": "+1/0", "above_valence_edge_in_hse06_ev": 4.73, "below_conduction_edge_in_hse06_ev": 0.95, "above_valence_edge_in_r2scan_ev": 3.76}, {"charges": "0/−1", "above_valence_edge_in_hse06_ev": 2.9, "below_conduction_edge_in_hse06_ev": 2.78, "above_valence_edge_in_r2scan_ev": 2.21}, {"charges": "+1/−1", "above_valence_edge_in_hse06_ev": 3.81, "below_conduction_edge_in_hse06_ev": 1.87, "above_valence_edge_in_r2scan_ev": 2.99}], "vertical_levels": [{"from_charge": "0", "to_charge": "+1", "above_valence_edge_in_hse06_ev": 1.64, "below_conduction_edge_in_hse06_ev": 4.03}, {"from_charge": "0", "to_charge": "−1", "above_valence_edge_in_hse06_ev": 5.74, "below_conduction_edge_in_hse06_ev": -0.06, "notes_on_hse06": ["Here it lies within the conduction band."]}, {"from_charge": "−1", "to_charge": "0", "above_valence_edge_in_hse06_ev": 1.08, "below_conduction_edge_in_hse06_ev": 4.6}], "u_by_charge_in_hse06_ev": {"0": -1.83}, "states_in_hse06": [{"charge": "+1", "unpaired_electrons": 0, "lowest_of_the_charges_tried_at_fermi_levels": "below 3.81 eV", "formation_energy_in_r2scan_ev": -0.05, "correction_included_in_hse06_ev": 0.17, "bonds_of_the_added_P": "O at 1.50, O at 1.51, O at 1.57, O at 1.57 Å", "other_minima": [{"uncorrected_energy_over_this_in_hse06_ev": 0.25, "unpaired_electrons": 0}], "unpaired_electrons_tried_in_either_method": [0], "starts": {"HSE06": 2, "r²SCAN": 10}, "largest_force_ev_per_angstrom": 0.027, "relaxed_positions_of_atoms_that_moved_over_0.15_angstrom": {"O1": [0.91, 10.99, 5.62], "O2": [3.49, 3.87, 1.21], "O3": [10.27, 10.28, 4.04], "O4": [6.6, 8.37, 7.45], "O6": [3.13, 11.45, 9.06], "O8": [8.67, 9.22, 1.44], "O9": [8.53, 10.99, 5.92], "O10": [3.04, 10.17, 6.63], "O11": [10.08, 2.95, 7.51], "O12": [5.23, 7.77, 5.05], "O14": [10.22, 5.16, 9.77], "O15": [11.57, 8.5, 5.35], "O18": [8.2, 12.29, 8.23], "O19": [10.79, 4.49, 0.42], "O20": [2.9, 6.74, 5.84], "O22": [7.06, 4.61, 3.97], "O23": [6.75, 7.72, 2.55], "O24": [1.28, 8.87, 11.04], "O25": [7.1, 11.31, 10.16], "O26": [9.27, 4.45, 5.53], "O27": [10.96, 8.55, 13.58], "O28": [5.19, 3.06, 3.02], "O30": [4.58, 5.38, 4.22], "O31": [8.21, 5.23, 11.03], "O32": [4.57, 6.62, 10.47], "O34": [9.51, 4.03, 2.9], "O35": [4.5, 10.33, 4.57], "O36": [6.13, 10.24, 1.74], "O37": [-0.09, 1.96, 9.75], "O38": [2.37, 0.37, 2.11], "O39": [9.11, 10.13, 8.99], "O41": [3.16, 7.44, 3.36], "O42": [4.19, 7.83, 7.73], "O44": [0.83, 11.02, 9.82], "O45": [5.35, 10.21, 8.33], "O46": [7.65, 9.61, 3.82], "O47": [5.37, 3.27, 5.57], "O48": [7.22, 6.23, 6.04], "O49": [8.42, 2.08, 5.57], "O51": [7.11, 7.62, 10.37], "O52": [2.14, 6.7, 8.6], "O53": [2.63, 11.87, 0.15], "O54": [-0.01, 0.25, 0.24], "O55": [9.25, 6.67, 0.73], "O56": [5.63, 3.77, 9.78], "O57": [4.42, -0.09, 10.74], "O58": [9.48, 12.04, 10.48], "O59": [1.21, 2.44, 0.86], "O60": [7.54, 3.68, 7.45], "O61": [6.0, 3.99, 0.66], "O62": [4.86, 1.55, 0.99], "O63": [3.03, 9.5, 1.14], "O64": [9.49, 2.84, 11.13], "O66": [8.74, 7.08, 8.12], "O67": [0.66, 1.31, 7.21], "O68": [9.78, 8.98, 11.17], "O69": [8.97, 6.32, 3.72], "O70": [1.42, 5.58, 10.83], "O71": [0.82, 5.31, 2.52], "O72": [6.15, 0.68, 5.76], "Si75": [5.54, 4.11, 4.16], "Si76": [7.23, 9.22, 2.22], "Si77": [8.67, 4.72, 4.07], "Si78": [9.64, 4.43, 11.1], "Si79": [10.41, 1.59, 10.66], "Si80": [4.88, 3.1, 1.42], "Si81": [3.26, 6.53, 7.41], "Si82": [7.26, 6.89, 7.49], "Si83": [8.84, 3.32, 6.58], "Si85": [9.79, 8.2, 0.88], "Si86": [7.75, 0.73, 6.08], "Si88": [8.92, 9.91, 4.81], "Si89": [1.48, 0.88, 0.77], "Zr90": [2.82, 11.23, 4.65], "Zr91": [11.13, 9.58, 9.72], "Zr92": [1.92, 8.11, 2.05], "Zr93": [1.48, 11.02, 7.76], "Zr94": [9.03, 7.11, 10.24], "Zr95": [5.64, 4.06, 7.87], "Zr96": [1.64, 4.4, 0.92], "Zr98": [2.53, 10.6, 10.91], "Zr99": [4.42, 11.23, 1.36], "Zr101": [10.41, 5.61, 2.09], "Zr102": [5.43, 8.25, 9.35], "Zr104": [2.64, 7.26, 10.8], "Zr105": [4.84, 9.4, 6.41], "Zr106": [7.36, 7.42, 4.44], "Zr107": [5.06, 11.8, 9.41], "P108": [8.44, 11.39, 9.49]}}, {"charge": "0", "unpaired_electrons": 1, "carriers": "on or beside the defect", "formation_energy_in_r2scan_ev": 3.71, "bonds_of_the_added_P": "O at 1.53, O at 1.60, O at 1.73, O at 1.81 Å", "atoms_with_most_spin": [{"atom": "P108", "spin": 0.52}, {"atom": "O18", "spin": 0.15, "from_the_added_atom_angstrom": 1.7, "bonds": "Si at 1.66, P at 1.73, Zr at 2.58 Å"}, {"atom": "O4", "spin": 0.12, "from_the_added_atom_angstrom": 1.8, "bonds": "Si at 1.66, P at 1.81, Zr at 2.15 Å"}], "unpaired_electrons_tried_in_either_method": [1], "starts": {"HSE06": 2, "r²SCAN": 18}, "largest_force_ev_per_angstrom": 0.038, "relaxed_positions_of_atoms_that_moved_over_0.15_angstrom": {"O4": [6.87, 8.29, 7.93], "O9": [8.38, 11.04, 5.63], "O18": [7.53, 11.65, 8.09], "O25": [6.6, 10.0, 9.55], "O39": [9.0, 9.52, 8.63], "P108": [7.57, 9.92, 8.27]}}, {"charge": "−1", "unpaired_electrons": 0, "carriers": "on or beside the defect", "lowest_of_the_charges_tried_at_fermi_levels": "above 3.81 eV", "formation_energy_in_r2scan_ev": 5.92, "correction_included_in_hse06_ev": 0.12, "bonds_of_the_added_P": "O at 1.56, O at 1.63, O at 1.76 Å", "other_minima": [{"uncorrected_energy_over_this_in_hse06_ev": 0.18, "unpaired_electrons": 0}], "unpaired_electrons_tried_in_either_method": [0, 2], "starts": {"HSE06": 2, "r²SCAN": 29}, "largest_force_ev_per_angstrom": 0.009, "relaxed_positions_of_atoms_that_moved_over_0.15_angstrom": {"O2": [3.82, 4.08, 1.13], "O3": [10.13, 10.3, 4.08], "O4": [6.73, 8.25, 7.66], "O5": [6.4, 5.77, 8.52], "O9": [8.19, 10.78, 5.91], "O11": [10.01, 2.97, 7.83], "O16": [4.77, 1.9, 7.47], "O18": [7.24, 11.79, 8.26], "O19": [10.43, 3.88, 0.56], "O20": [2.99, 6.89, 5.86], "O25": [6.59, 10.15, 9.93], "O26": [9.02, 4.17, 5.73], "O28": [5.28, 3.05, 2.99], "O32": [4.62, 6.77, 10.52], "O35": [4.37, 10.28, 4.49], "O38": [2.56, 0.5, 2.09], "O39": [8.97, 10.03, 8.98], "O40": [11.39, 9.74, 7.73], "O45": [5.17, 10.24, 7.78], "O48": [7.19, 6.19, 6.07], "O49": [8.6, 1.64, 6.04], "O51": [7.17, 7.36, 10.39], "O54": [0.17, 0.55, 0.55], "O55": [9.51, 6.48, 0.94], "O58": [10.32, 11.38, 10.95], "O59": [1.6, 2.66, 0.83], "O60": [7.38, 3.34, 7.6], "O61": [6.31, 3.99, 0.67], "O62": [5.02, 1.61, 0.9], "O71": [0.73, 5.12, 2.43], "O72": [6.08, 0.91, 5.43], "Si79": [10.62, 1.34, 10.78], "Si80": [5.11, 3.15, 1.36], "Si83": [8.75, 3.04, 6.85], "Si86": [7.47, 0.52, 6.15], "Si88": [8.8, 9.79, 4.82], "Si89": [1.7, 1.07, 0.79], "Zr90": [2.73, 11.25, 4.55], "Zr102": [5.61, 8.36, 9.38], "Zr103": [6.36, 4.85, -1.11], "Zr105": [4.53, 9.24, 6.26], "P108": [7.95, 11.0, 9.66]}}]}